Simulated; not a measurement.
{"formula": "Rb2Pu2ZrTe6", "space_group": "C2/m", "property": "Bader charges", "method": {"name": "r²SCAN+rVV10, with Bader's analysis of the density", "program": "our DFT code", "known_error": "In our tests on over 100 crystals, our DFT code's and VASP's mean charges of an element differed by 0.01 e in the median, and by about 0.3 e at most, in perchlorates, where our DFT code's match a calculation with all the electrons."}, "notes": ["A Bader charge is not an oxidation state: in a salt it's usually smaller, and in an alloy it also counts how the atoms share the space.", "Our own script averages the atoms' charges, and gives any maximum of the density on a bond between two like atoms of a non-metal or metalloid to those atoms.", "The values leave out spin–orbit coupling.", "The remaining notes are on the crystal's structure and ground state.", "A partly filled 5f shell has several states in r²SCAN, and a calculation can end in one that is up to 0.1 eV per atom above the lowest, with another gap and another ranking of the magnetic orders.", "With moments on an open 5f shell, the gap in r²SCAN+rVV10 was typically one to two thirds of HSE06's in our tests, both without spin–orbit coupling, which may narrow them.", "r²SCAN+rVV10 can choose the wrong magnetic order, or give one to a crystal that really has none."], "caution": "The crystal's structure or ground state is in some doubt; see the notes after the results.", "structure": {"cell": {"a": 7.712, "b": 13.152, "c": 8.944, "beta": 107.36}, "sites": [["Rb", "4g", 0, 0.1726, 0], ["Pu", "4h", 0, 0.3321, 0.5], ["Zr", "2c", 0, 0, 0.5], ["Te", "4i", 0.2457, 0, 0.3025], ["Te", "8j", 0.2287, 0.1554, 0.7003]], "relaxed_in": "r²SCAN+rVV10", "starting_structure": "a calculated one from the Alexandria database"}, "values": {"mean_charges_e": {"Rb": 0.79, "Pu": 1.6, "Zr": 1.86, "Te": -1.11}, "mean_basin_volumes_Å3": {"Rb": 30.5, "Pu": 23.3, "Zr": 15.4, "Te": 48.7}}, "ground_state": {"method": "r²SCAN+rVV10", "program": "our DFT code", "energy_above_hull_meV_per_atom": 30, "magnetic_order": "antiferromagnetic"}, "notes_on_the_results": {"notes": ["The basins leave out 4% of the cell, where the density is under 0.001 electrons per bohr³.", "The remaining notes are on the crystal's structure and ground state.", "The ground state's moments on plutonium are the spins alone, without the orbital moments that spin–orbit coupling brings. The real moments on plutonium, and their order, may be quite different, or they may vanish.", "In its magnetic order, a distortion strains the crystal by up to 0.4%, which is averaged out in the structure that is given.", "The ground state's band edges weren't searched for again with spin–orbit coupling, so its gap with that may be too wide."]}, "run_times": {"this_property": ["Our DFT code, r²SCAN+rVV10 single point with Bader charges (22 atoms, 72 k-points, spin-polarised): 23 min on 32 vCPUs (Intel Xeon)."]}}